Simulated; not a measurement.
{"formula": "Nb2Ni2Au", "space_group": "P4/mbm", "property": "Bader charges", "method": {"name": "r²SCAN, with Bader's analysis of the density", "program": "our DFT code", "known_error": "In our tests on over 100 crystals, our DFT code's and VASP's mean charges of an element differed by 0.01 e in the median, and by about 0.3 e at most, in perchlorates, where our DFT code's match a calculation with all the electrons."}, "notes": ["A Bader charge is not an oxidation state: in a salt it's usually smaller, and in an alloy it also counts how the atoms share the space.", "Our own script averages the atoms' charges, and gives any maximum of the density on a bond between two like atoms of a non-metal or metalloid to those atoms.", "Electrons between the atoms, as in an electride, count as an atom's unless the density has a maximum there.", "The values leave out spin–orbit coupling."], "structure": {"cell": {"a": 6.757, "c": 3.238}, "sites": [["Nb", "4g", 0.1727, 0.6727, 0], ["Ni", "4h", 0.3742, 0.8742, 0.5], ["Au", "2b", 0, 0, 0.5]], "relaxed_in": "r²SCAN", "starting_structure": "a calculated one from the Alexandria database"}, "values": {"mean_charges_e": {"Nb": 1.32, "Ni": -0.81, "Au": -1.02}, "mean_basin_volumes_Å3": {"Nb": 13.4, "Ni": 13.3, "Au": 20.4}}, "ground_state": {"method": "r²SCAN", "program": "our DFT code", "energy_above_hull_meV_per_atom": 52, "magnetic_order": "none"}, "run_times": {"this_property": ["Our DFT code, r²SCAN single point with Bader charges (10 atoms, 576 k-points): 50 s on 4 vCPUs (AMD EPYC)."]}}